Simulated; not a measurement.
{"formula": "Na2MnRh2S6", "space_group": "C2/m", "property": "band gap and magnetic moments under pressure", "method": {"name": "r²SCAN, from cells of slightly less and more volume with the shape and atoms relaxed, at 0 K", "program": "dft", "known_error": "In our tests of r²SCAN on nine mostly stiff crystals without moments, the gap's dE/d ln V was on average 1.0 eV from the measured one and its dE/dP 7 meV per GPa, though a soft crystal's error per GPa can be many times that, and those tests say nothing of a magnet's slopes."}, "notes": ["The remaining notes are on the crystal's structure and ground state.", "r²SCAN can choose the wrong magnetic order, or give one to a crystal that really has none."], "caution": "The crystal's structure or ground state is in some doubt; see the notes after the results.", "structure": {"cell": {"a": 6.089, "b": 10.555, "c": 6.834, "beta": 107.46}, "sites": [["Na", "4g", 0, 0.1667, 0], ["Mn", "2c", 0, 0, 0.5], ["Rh", "4h", 0, 0.3325, 0.5], ["S", "4i", 0.2652, 0, 0.3088], ["S", "8j", 0.2297, 0.1657, 0.6904]], "relaxed_in": "r²SCAN", "starting_structure": "a calculated one from the Alexandria database"}, "values": {"gap_slope_with_pressure_meV_per_GPa": 26.0, "gap_slope_with_log_volume_eV": -1.27, "least_direct_gap_slope_with_log_volume_eV": -1.19, "log_moment_slope_with_log_volume": 0.42, "hydrostatic_bulk_modulus_GPa": 49.0}, "ground_state": {"method": "r²SCAN", "program": "dft", "energy_above_hull_meV_per_atom": 5, "band_gap_eV": 0.91, "magnetic_order": "antiferromagnetic"}, "notes_on_the_results": {"notes": ["With 2% less and more volume (steps of 0.02 in ln V), and the shape and atoms relaxed, in the same magnetic order, the pressure changes by +1.03 and −0.93 GPa, which is a bulk modulus of 49.0 GPa. Each 1% of volume changes a by 0.16%, b by 0.18% and c by 0.61%, and the angles too.", "The r²SCAN gap changes by +27 meV when squeezed and by −24 meV when stretched, so dE/d ln V is −1.27 eV and dE/dP is 26.0 meV per GPa.", "The least direct gap changes by +24 meV when squeezed and by −23 meV when stretched, so its dE/d ln V is −1.19 eV and its dE/dP is 24.2 meV per GPa.", "The integral of the spin density's size, which is 0.37 μB per atom, changes by −0.83% when squeezed and by +0.84% when stretched, so d ln m/d ln V is 0.42.", "The remaining notes are on the crystal's structure and ground state.", "Without a U, the gap in r²SCAN of a compound with moments on an open d shell can be several times too narrow."]}, "run_times": {"this_property": ["r²SCAN relaxation in a fixed cell, 7 runs (22 atoms, 90 k-points, spin-polarised): from 32 s (1 step) to 67 s (3 steps) on 16 vCPUs (Intel Xeon), summing to 5.4 min.", "r²SCAN single point with band energies, 3 runs (22 atoms, 90 k-points, spin-polarised): from 32 s (bands at 32 k-points) to 47 s (bands at 51 k-points) on 16 vCPUs (Intel Xeon), summing to 2.1 min.", "Together these used 2.0 vCPU-hours."]}}